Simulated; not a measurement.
{"formula": "BaCa4Au2", "space_group": "P2_1/m", "property": "Mössbauer parameters", "of": {"nucleus": "197Au"}, "method": {"name": "r²SCAN", "program": "dft", "known_error": "Those of linear gold(I) were 11 to 38% too small, and those of square-planar gold(III) up to 1.9 mm/s off, most of all where the measured one is near zero."}, "notes": ["Spin–orbit coupling is left out, which can move the gradients at and beside Au. In our tests it moved some heavy elements' by next to nothing, and Bi's in Bi₂Se₃ by over half.", "The line was fitted to shifts from −1.47 to +2.45 mm/s, so one outside that range may be further off."], "values": {"sites": {"Au1": {"isomer_shift_mm_per_s": null, "quadrupole_splitting_mm_per_s": 1.98, "Vzz_1e21_V_per_m2": 18.5, "asymmetry": 0.29, "Vzz_axis": "towards a neighbouring Ba"}, "Au2": {"isomer_shift_mm_per_s": null, "quadrupole_splitting_mm_per_s": -1.5, "Vzz_1e21_V_per_m2": -14.0, "asymmetry": 0.25, "Vzz_axis": "at 79° to its shortest bond (to Ca)"}}}, "structure": {"cell": {"a": 8.221, "b": 6.875, "c": 9.124, "beta": 113.16}, "sites": [["Ba", "2e", 0.0093, 0.25, 0.3406], ["Ca", "2e", 0.3376, 0.25, 0.7744], ["Ca", "2e", 0.6159, 0.25, 0.4863], ["Ca", "4f", 0.2486, 0, 0.0783], ["Au", "2e", 0.5851, 0.25, 0.1283], ["Au", "2e", 0.9799, 0.25, 0.7957]], "relaxed_in": "r²SCAN", "starting_structure": "a calculated one from the Alexandria database"}, "ground_state": {"method": "r²SCAN", "program": "dft", "energy_above_hull_meV_per_atom": 60, "magnetic_order": "none"}, "notes_on_the_results": {"notes": ["The parameters are for atoms at rest. Velocities are for the γ ray of 77.3 keV. The splitting has the sign of eQVzz, for the ground level's tabulated quadrupole moment Q of +547 mb (Stone, IAEA, INDC(NDS)-0833, 2021). A site's number counts its element's sites in the structure's order.", "At Au1 the isomer shift comes out as +6.79 mm/s.", "At Au2 the isomer shift comes out as +6.54 mm/s.", "By Löwdin's projections in the DFT code, Au1's d orbitals hold 9.69 electrons, and dxy + dx²−y² − (dxz + dyz)/2 − dz² is +0.02, with z along the axis of Vzz; Au2's d orbitals hold 9.69 electrons, and dxy + dx²−y² − (dxz + dyz)/2 − dz² is 0.00, with z along the axis of Vzz. These counts move charge from anions to cations, so they compare only between sites with like neighbours, and to about 0.03 electron. A positive imbalance makes Vzz more positive, but uneven p orbitals, which aren't counted, often outweigh it.", "The isomer shift is against a source in Pt, from the density at the nucleus by a straight line that is fitted to the measured shifts of 12 sites. It misses those by nearly a fifth of their range, so the shift isn't given as a value."]}, "run_times": {"this_property": ["r²SCAN single point with electric field gradients (14 atoms, 420 k-points): 1.8 min on 16 vCPUs (Intel Xeon).", "r²SCAN single point with electric field gradients on a coarser k-mesh as a check (14 atoms, 192 k-points): 2.7 min on 4 vCPUs (Intel Xeon).", "r²SCAN single point (14 atoms, 192 k-points): 29 s on 16 vCPUs (AMD EPYC).", "Together these used 47 vCPU-minutes."]}}